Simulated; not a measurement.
{"formula": "CuCoIrO6", "space_group": "P-1", "property": "Mössbauer parameters", "of": {"nucleus": "193Ir"}, "method": {"name": "r²SCAN", "program": "dft", "known_error": "These runs use the DFT code's usual PAW data, as the ground state did."}, "notes": ["The hyperfine field rests on the calculated magnetic order, leaves out its orbital and dipolar parts, which can be as large, and isn't given as a value. It has hardly been tested at this nucleus, and may be several times off.", "Spin–orbit coupling is left out, which can move the gradients at and beside Ir. In our tests it moved some heavy elements' by next to nothing, and Bi's in Bi₂Se₃ by over half.", "The gradients are those of the magnetic state, whose order, uneven filling of the orbitals or slight distortion can give a site a gradient or an asymmetry that the structure's symmetry forbids.", "The gradient at Ir depends on how its open d shell is filled, which spin–orbit coupling, left out here, can change. In our tests on four salts of Fe with nearly degenerate d orbitals, the splittings were mostly 1.6 to 3 times too large.", "A range runs over a site's atoms, which the magnetic state makes differ.", "The remaining notes are on the crystal's structure and ground state.", "The magnetic orders were compared without spin–orbit coupling, which is strong on Ir, and can change which is lowest.", "r²SCAN+U can choose the wrong magnetic order, or give one to a crystal that really has none.", "With a U, an order of the d orbitals can distort a crystal far more than it really does."], "caution": "The crystal's structure or ground state is in some doubt; see the notes after the results.", "structure": {"cell": {"a": 4.853, "b": 4.877, "c": 8.659, "alpha": 92.13, "beta": 92.17, "gamma": 117.65}, "sites": [["Cu", "1a", 0, 0, 0], ["Cu", "1b", 0, 0, 0.5], ["Co", "2i", 0.3289, 0.6783, 0.2501], ["Ir", "2i", 0.3356, 0.6613, 0.7504], ["O", "2i", 0.0083, 0.6488, 0.8672], ["O", "2i", 0.011, 0.6671, 0.3717], ["O", "2i", 0.3368, 0.9924, 0.1282], ["O", "2i", 0.349, 0.9892, 0.6321], ["O", "2i", 0.3703, 0.383, 0.367], ["O", "2i", 0.3784, 0.3657, 0.8679]], "relaxed_in": "r²SCAN+U (U = 3 eV on Cu and 2.3 eV on Co)", "starting_structure": "a calculated one from the Alexandria database"}, "values": {"sites": {"Ir": {"isomer_shift_mm_per_s": 0.93, "quadrupole_splitting_mm_per_s": {"from": 1.62, "to": 1.87}, "Vzz_1e21_V_per_m2": {"from": 10.2, "to": 11.6}, "asymmetry": {"from": 0.38, "to": 0.54}, "contact_hyperfine_field_T": null}}}, "ground_state": {"method": "r²SCAN+U", "program": "dft", "energy_above_hull_meV_per_atom": 120, "magnetic_order": "antiferromagnetic"}, "notes_on_the_results": {"notes": ["The parameters are for atoms at rest. Velocities are for the γ ray of 73 keV. They are calculated without the U, on the structure and in the magnetic order that r²SCAN+U gave. The splitting has the sign of eQVzz, for the ground level's tabulated quadrupole moment Q of +751 mb (Stone, IAEA, INDC(NDS)-0833, 2021).", "At Ir the calculation gives a contact hyperfine field of size 50.1 to 52.5 T.", "By Löwdin's projections in the DFT code, Ir's d orbitals hold 6.61 electrons, and dxy + dx²−y² − (dxz + dyz)/2 − dz² is −0.08, with z along the axis of Vzz. These counts move charge from anions to cations, so they compare only between sites with like neighbours, and to about 0.03 electron. A positive imbalance makes Vzz more positive, but uneven p orbitals, which aren't counted, often outweigh it.", "The isomer shift is against Ir metal, from the density at the nucleus by a straight line that is fitted to the measured shifts of 7 sites. So few sites make the known error itself unsure, and five of them are complex ions, which we calculated in salts of our own choice.", "The remaining notes are on the crystal's structure and ground state.", "The crystal's structure is within 0.1 Å of space group C2/c.", "The crystal's relaxation began in space group P-31c with 18 atoms in the primitive cell, and didn't keep that symmetry.", "The electrons with a U may settle in several states, and this is the lowest that a search found in this cell.", "The crystal comes out as a metal with its U, which suits insulators: a U favours moments, and an order of charges or orbitals that would open a gap can be missed.", "We don't give the band gap with spin–orbit coupling, which is in doubt."]}, "run_times": {"this_property": ["r²SCAN single point with electric field gradients (36 atoms, 300 k-points, spin-polarised): 6.8 min on 16 vCPUs (Intel Xeon).", "r²SCAN single point with electric field gradients on a coarser k-mesh as a check (36 atoms, 160 k-points, spin-polarised): 2.7 min on 16 vCPUs (Intel Xeon).", "r²SCAN single point, 3 runs (36 atoms, spin-polarised): from 2.9 min (36 k-points) to 18 min (250 k-points) on 16 vCPUs, summing to 29 min.", "Together these used 10 vCPU-hours."]}}